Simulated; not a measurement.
{"formula": "SrCaAuSi3", "space_group": "Fmmm", "property": "Bader charges", "method": {"name": "r²SCAN, with Bader's analysis of the density", "program": "our DFT code", "known_error": "In our tests on over 100 crystals, our DFT code's and VASP's mean charges of an element differed by 0.01 e in the median, and by about 0.3 e at most, in perchlorates, where our DFT code's match a calculation with all the electrons."}, "notes": ["Sites are numbered by element in the order of the structure's list, and are given only where an element's atoms differ by 0.05 e or more.", "A Bader charge is not an oxidation state: in a salt it's usually smaller, and in an alloy it also counts how the atoms share the space.", "Our own script averages the atoms' charges, and gives any maximum of the density on a bond between two like atoms of a non-metal or metalloid to those atoms.", "Electrons between the atoms, as in an electride, count as an atom's unless the density has a maximum there.", "The values leave out spin–orbit coupling."], "structure": {"cell": {"a": 8.299, "b": 9.032, "c": 14.375}, "sites": [["Sr", "8f", 0.25, 0.25, 0.25], ["Ca", "8h", 0, 0.2475, 0], ["Au", "8i", 0, 0, 0.3357], ["Si", "8i", 0, 0, 0.1626], ["Si", "16n", 0.2455, 0, 0.0806]], "relaxed_in": "r²SCAN", "starting_structure": "a calculated one from the Open Quantum Materials Database"}, "values": {"mean_charges_e": {"Sr": 1.41, "Ca": 1.42, "Au": -1.38, "Si": -0.48}, "charges_of_unlike_sites_e": {"Si1": -0.55, "Si2": -0.45}, "mean_basin_volumes_Å3": {"Sr": 18.6, "Ca": 14.6, "Au": 30.1, "Si": 23.8}}, "ground_state": {"method": "r²SCAN", "program": "our DFT code", "energy_above_hull_meV_per_atom": 11, "magnetic_order": "none"}, "run_times": {"this_property": ["Our DFT code, r²SCAN single point with Bader charges (12 atoms, 360 k-points): 12 s on 16 vCPUs (AMD EPYC)."]}}